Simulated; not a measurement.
{"formula": "Ca2La3Bi3", "space_group": "P6_3/mcm", "property": "a calculation that gave no result", "of": {"calculation": "magnetocrystalline anisotropy", "settings": {"functional": "r2SCAN", "self-consistent": false}}, "method": {"name": "magnetocrystalline anisotropy, for the crystal as relaxed in r²SCAN+rVV10", "program": "dft"}, "notes": ["The remaining notes are on the crystal's structure and ground state.", "r²SCAN+rVV10 can give a metal moments that are too large, or that the real one lacks, and can choose the wrong order."], "structure": {"cell": {"a": 9.479, "c": 6.794}, "sites": [["Ca", "4d", "1/3", "2/3", 0], ["La", "6g", 0.2467, 0, 0.25], ["Bi", "6g", 0.6067, 0, 0.25]], "relaxed_in": "r²SCAN+rVV10", "starting_structure": "a calculated one from the Alexandria database"}, "ground_state": {"method": "r²SCAN+rVV10", "program": "dft", "energy_above_hull_meV_per_atom": 56, "magnetic_order": "ferromagnetic"}, "notes_on_the_results": {"notes": ["The anisotropy is not settled, since the spins' response to spin–orbit coupling could not be solved."]}, "run_times": {"this_calculation": ["r²SCAN single point with force-theorem magnetic anisotropy, stopped by an error (16 atoms, 96 k-points, spin-polarised): 2.2 min on 16 vCPUs (Intel Xeon)."]}}